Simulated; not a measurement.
{"formula": "Fe2CoPt6", "space_group": "Fmmm", "property": "relaxed structure and formation energy", "method": {"name": "r²SCAN", "program": "our DFT code", "known_error": "On magnetic metals in our tests, it missed measured formation enthalpies by 0.08 eV per atom and volumes by 2% on average. Its competing phases and elements may have used any of our builds. Put on one zero, their energies agreed within 0.13 meV per atom in nine of ten, but about one magnetic run in fifty ended in another state."}, "notes": ["A learned potential took the relaxation's first steps, and DFT finished it. No distortion of lower symmetry was looked for, except any that an order of spins or orbitals brings, so the crystal may be unstable against one.", "The values with spin–orbit coupling rest on a further run, with no atom moved and the spins started along c. All the others leave it out. In our tests on six compounds, our DFT code and VASP differed by 0.01 eV per atom on average in the coupling's effect on the formation energy.", "The hull is built from a list of measured and predicted phases of these elements, in the same method. Most of those were relaxed by a learned potential and then loosely by DFT, which in a few left the potential's cell as it was.", "In our tests the cohesive energies of 22 transition metals missed by 0.4 eV per atom on average, and a compound carries its elements' errors in proportion.", "The states at the Fermi level are averaged over about 0.1 eV.", "A label such as Pt1 counts that element's sites, in the structure's order.", "The formation energy is relative to ferromagnetic bcc Fe, ferromagnetic fcc Co (lower in r²SCAN than its usual form) and fcc Pt.", "Our list of phases has no other structure of this formula, so none was compared.", "r²SCAN puts the magnetic metals Cr, Fe and Co too low in energy beside many of their compounds, so one that has been made can seem unstable, most of all where that element is among its competing phases. In our tests, the formation energies of CoSb, Co₂P, Zr₂Co, HfCo₂, FeGe, FeSi and Cr₃Si lay about 0.1 to 0.2 eV per atom above measured ones, but those of Pt's alloys with Cr or Fe (CrPt₃, FePt, FePt₃ and Fe₃Pt) lay about as far below.", "r²SCAN can give a metal moments that are too large, or that the real one lacks, and can choose the wrong order."], "structure": {"cell": {"a": 3.885, "b": 11.332, "c": 11.687}, "sites": [["Fe", "8i", 0, 0, 0.3411], ["Co", "4a", 0, 0, 0], ["Pt", "8h", 0, 0.3407, 0], ["Pt", "16m", 0, 0.1554, 0.1674]], "relaxed_in": "r²SCAN", "before_relaxation": {"source": "a calculated one from the Alexandria database", "space_group": "Fmmm", "cell": {"a": 3.889, "b": 11.45, "c": 11.73}, "sites": [["Fe", "8i", 0, 0, 0.3393], ["Co", "4a", 0, 0, 0], ["Pt", "8h", 0, 0.3412, 0], ["Pt", "16m", 0, 0.1561, 0.1672]]}}, "values": {"formation_energy_eV_per_atom": -0.289, "energy_above_hull_meV_per_atom": 0, "cohesive_energy_eV_per_atom": 5.64, "band_gap_eV": 0.0, "states_at_fermi_level_per_eV_per_atom": 0.45, "unenhanced_sommerfeld_coefficient_mJ_per_K2_per_mol_of_atoms": 1.06, "density_g_per_cm3": 17.31, "volume_Å3_per_atom": 14.29, "magnetic_order": "ferromagnetic", "kind_of_order_is_decided_in_this_method": true, "net_moment_μB_per_formula_unit": 10.84, "formation_energy_with_spin_orbit_eV_per_atom": -0.267, "band_gap_with_spin_orbit_eV": 0.0, "states_at_fermi_level_with_spin_orbit_per_eV_per_atom": 0.47, "dimensions_of_bonding": 3, "is_polar": false, "nearest_neighbours_Å": {"Fe–Pt": 2.59, "Co–Pt": 2.63}, "neighbours": {"Fe": "8 Pt (2 at 2.59, 4 at 2.62 and 2 at 2.69 Å), 2 Co at 2.69 Å and 2 Fe at 2.88 Å [cuboctahedron]", "Co": "8 Pt (4 at 2.63 and 4 at 2.65 Å) and 4 Fe at 2.69 Å [cuboctahedron]", "Pt1": "2 Fe at 2.59 Å, 2 Co at 2.65 Å and 8 Pt (4 at 2.76, 2 at 2.83 and 2 at 2.87 Å) [cuboctahedron]", "Pt2": "3 Fe (2 at 2.62 and 1 at 2.69 Å), 1 Co at 2.63 Å and 8 Pt at 2.74 to 2.89 Å [cuboctahedron]"}, "shortest_distances_of_other_pairs_Å": {"Co–Co": 3.89}, "lowest_mixture_of_other_formulas": [{"formula": "FePt3", "space_group": "Pm-3m", "share_of_atoms": 0.533, "formation_energy_eV_per_atom": -0.297, "structure_is_from": "the Materials Project"}, {"formula": "FeCoPt2", "space_group": "P4/mmm", "share_of_atoms": 0.267, "formation_energy_eV_per_atom": -0.293, "structure_is_from": "OQMD"}, {"formula": "FeCo2Pt6", "space_group": "Fmmm", "share_of_atoms": 0.2, "formation_energy_eV_per_atom": -0.228, "structure_is_by_analogy": true}], "energy_above_that_mixture_meV_per_atom": -7}, "notes_on_the_results": {"notes": ["The relaxed crystal is itself among the listed phases, one from Alexandria."]}, "run_times": {"relaxation_and_ground_state": ["The learned potential PET-OMat, first guess at the structure, which DFT may not use (9 atoms): 10 s on 4 vCPUs (AMD EPYC).", "Our DFT code, r²SCAN single point, 8 runs (9 atoms): from 13 s (81 k-points, spin-polarised) to 33 s (375 k-points, spin-polarised, light settings) on 4 vCPUs (AMD EPYC), summing to 3.2 min.", "Our DFT code, r²SCAN single point, 13 runs (spin-polarised): from 11 s (18 atoms, 180 k-points, light settings) to 64 s (18 atoms, 396 k-points) on 16 vCPUs (AMD EPYC), summing to 5.5 min.", "Our DFT code, r²SCAN relaxation, 4 runs (spin-polarised): from 19 s (9 atoms, 375 k-points, 5 steps) to 48 s (18 atoms, 168 k-points, 4 steps) on 16 vCPUs (AMD EPYC), summing to 2.1 min.", "Our DFT code, r²SCAN single point with band energies (9 atoms, 648 k-points, bands at 259 k-points, spin-polarised): 32 s on 16 vCPUs (AMD EPYC).", "Our DFT code, r²SCAN single point with density of states (9 atoms, 192 k-points, 1,536-point k-mesh for the density of states, spin-polarised): 15 s on 16 vCPUs (AMD EPYC).", "Our DFT code, r²SCAN+SOC single point with density of states (9 atoms, 192 k-points, 1,536-point k-mesh for the density of states): 52 s on 16 vCPUs (AMD EPYC).", "Together these used 2.7 vCPU-hours."]}}